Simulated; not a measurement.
{"title": "Selective deposition: binding and first reactions of Hf(OiPr)₄ [tetraisopropoxohafnium] on amorphous TiO₂ with 4.1 OH per nm²", "notation": "A star marks what is bound to the surface. OiPr is isopropoxo.", "series": [{"series": "Selective deposition: Hf(OiPr)₄ [tetraisopropoxohafnium] on each surface", "what_changes": "the surface"}, {"series": "Selective deposition: each precursor on amorphous TiO₂ with 4.1 OH per nm²", "what_changes": "the precursor"}], "method": {"slab": "The slab is a free film of fixed area, which a learned potential quenched from the melt and r²SCAN+rVV10 relaxed. Its lower part is held, and its back is bare. r²SCAN+rVV10 chose the places of three split water molecules on top, and found none of the potential's annealed forms lower. For this record DFT relaxed all but the 47 held atoms of the slab's 117 (Ti₃₆H₆O₇₅), in a periodic cell of 13.00 by 13.00 Å at 120° (1.46 nm²) that is 35 Å high.", "dft": "Plane-wave PAW DFT, with a cutoff of 540 eV (around which the plane waves fade out), the Γ point alone, Gaussian smearing of 0.01 eV and a dipole correction. Each gas is one molecule in a box, at the same cutoff. Structures were converged on r²SCAN+rVV10's own forces, to 0.03 eV/Å unless a doubt says otherwise, by our optimiser, in which a learned potential only chooses the next point. Each energy is then a single point with a search for lower electronic states, magnetic ones included. The values in HSE06-D3(BJ), optB88-vdW, rev-vdW-DF2 and ωB97M-V are such single points on r²SCAN+rVV10's structures, and not those methods' own minima or saddles.", "search_for_poses": "Poses of the whole molecule were proposed by the learned potential PET-MAD-S 1.6.0 and another learned potential, from 240 starts and by brief heating. DFT relaxed 7 of the lowest. The bound state is the lowest that stayed whole, of those and of the reactions' own starts, and a lower one may exist.", "search_for_reactions": "The sorts of reaction were chosen by rule, from the molecule's groups and the face's sites. Each was searched with the potential PET-MAD (PET-MAD-S 1.6, learned from r²SCAN without spin), with D3(BJ) added, from many docked starts at a few sites of each kind and from the lowest poses, by climbing from half-made bonds and by driving them. A second search with a learned potential proposed further paths. DFT followed the likeliest paths of the likeliest sorts, going by their tops and by how firmly their products are held. A product is its own path's, and a lower one may lie at another site. A saddle has a negative curvature in DFT, and was followed down on both sides. No barrier was searched for between the gas, the bound state and a path's own start. A lower path, or another reaction altogether, may exist.", "warnings": "The optimiser's points go through the program's interface for dynamics, which can warn of a trajectory's energy whenever the search jumps to an unrelated structure. A real change of electronic state at a given structure shows against its single point, and is then listed as a doubt.", "states": "All of these are r²SCAN+rVV10's, unless a key names another method. An atom's number is its place in the cell, and a bonded neighbour is any atom within about 1.3 times the sum of the covalent radii, which at a saddle can be a mere contact. Energies count from the surface before the step, with any arriving gas far away. An imaginary wavenumber is from DFT's curvature along a direction that the optimiser's model gave, so its size is a lower limit. A slab's gap and edges are those of the whole thin slab at its k-points, surface states and underside included, so they aren't the material's own. Where a molecule has no bound empty level, its LUMO is a state of its box. The dipole is the whole cell's, and is positive where its positive end is on top. Positions are those of the molecule and the atoms that hold it, with the vacuum along +z."}, "known_errors": ["This method's transition states missed our check against measurements: r²SCAN+rVV10 put 18 of 19, mostly of small molecules on silicon and metals, lower against the gas than experiments do, and was off by 0.38 eV on average (76% of their mean size, or 3.7 decades in a rate at 250 °C), and rev-vdW-DF2 by 0.30 eV (59%). A second check judged r²SCAN+rVV10's mean errors by pass marks that we fixed beforehand. Its measurements are mostly of small molecules, and its desorptions mostly of weakly bound ones, near 200 K. The 55 free-energy barriers to desorption from metals were 22% off, mostly too high, which passes, but is no better than guessing one value for all (rev-vdW-DF2 was 30% off, mostly too low, and misses). Without Au and Ag r²SCAN+rVV10's error is 32%, which would miss. The 31 on bare oxides and graphite were 18% off, which passes (rev-vdW-DF2 was 29% off, and misses). The 20 prefactors of desorption were 1.5 decades off, mostly too high, which only just passes, but is no better than guessing one value for all. The 16 free-energy barriers to a first reaction on metals were 26% off, mostly too low, which misses (rev-vdW-DF2 was 26% off, mostly too low, and misses). The 14 free-energy barriers to a layer's decomposition on metals were 51% off, mostly too high, which misses, and is no better than guessing one value for all (rev-vdW-DF2 was 50% off, and misses). The worst was four times too high, in a perfect layer that left its fragments no free site, and 3 more layers gave no value. The 10 chances that a precursor reacts at a collision were 4.2 decades off, too high in 8, which misses, and is no better than guessing one value for all (rev-vdW-DF2 was 4.0 decades off, too high in 8, and misses). About half of those references are our estimates from the dose that saturates a face, whereas the calculation is for its best site. The 12 chances that H₂ or CH₄ reacts at a collision with a metal were 1.6 decades off, too high in 12, which passes (rev-vdW-DF2 was 1.0 decades off, too high in 10, and passes). The 43 full layers' densities were 27% off, which misses. On metals the outcome was right for 42 of 43 molecules that react on heating, and 18 of 27 that leave whole, which misses. Another 5 of its slowest cases hadn't ended. No rate was checked for a precursor of Mo, Ru or Hf, on a native oxide, or for any precursor on a layer.", "In r²SCAN+rVV10, 39 bound states moved by 0.02 eV on average (1% of the binding), and by 0.2 eV at most. The tops of 34 fastest reactions moved by 0.11 eV (11% of the barrier): four were lower by 0.1 to 0.5 eV, and three were higher, the worst by 0.8 and 1.2 eV. Once a slower reaction's top fell by 0.5 eV, which made it the fastest. Both searches share their potentials and their rules for sites, so they can miss the same path.", "Outside the rates, energies are electronic ones, extrapolated to no smearing, with no zero-point, thermal or entropy terms and no spin–orbit coupling. They hold for this slab and coverage, and the slab's size wasn't varied for this case.", "The face is one ideal slab, without steps, defects or impurities other than any that its description names, and it carries one such molecule in each cell.", "These are calculated steps on ideal slabs, and no forecast of whether or where a film grows, even where the methods agree. A rule that we built on such steps called 22 of 50 published cases of selective deposition rightly (44%), where always saying “no selectivity” gets 25."], "binding": {"value": {"quantity": "adsorption energy, which is negative where it binds. With its sign turned it's the barrier to desorption, if none lies in the way of adsorption", "eV": {"r²SCAN+rVV10": -3.03, "HSE06-D3(BJ)": -2.99, "optB88-vdW": -3.02, "rev-vdW-DF2": -2.46, "ωB97M-V": -3.09}, "agreement": "The slab's 5 methods with dispersion agree on the sign, and span 0.63 eV, or 21% of r²SCAN+rVV10's value."}, "relaxed_poses_above_the_lowest_in_r²SCAN+rVV10_eV": "0.00, 0.03, 0.04, 0.25, 0.28, 0.32, 0.42. These are the relaxations' own energies, before any search for a lower magnetic state.", "held_by": "2 bonds between its O and the face's Ti and 2 bonds between its Hf and the face's O", "shortest_distances_Å": {"its O to the face's Ti": 2.01, "its Hf to the face's O": 2.21}, "its_most_stretched_bond": "Hf–O, by 12%", "states": {"the surface alone": {"bonded_neighbours_Å": {"Ti28": "O89 1.78, O38 1.84, O14 1.85, O102 2.05, O112 2.06", "O115": "H116 0.96, Ti100 1.81"}, "bader_charges_e": {"Ti28": 2.32, "O115": -1.13}, "gap_eV": {"r²SCAN+rVV10": 3.22, "HSE06-D3(BJ)": 4.4}, "band_edges_from_the_vacuum_eV": {"r²SCAN+rVV10": {"highest_filled": -7.82, "lowest_empty": -4.6}, "HSE06-D3(BJ)": {"highest_filled": -8.55, "lowest_empty": -4.15}}, "dipole_e_Å": 0.3}, "the free molecule": {"bonded_neighbours_Å": {"Hf118": "O133 1.92, O144 1.92, O155 1.92, O122 1.92", "O155": "C153 1.40, Hf118 1.92"}, "bader_charges_e": {"Hf118": 2.64, "O155": -1.27}, "homo_lumo_gap_eV": {"r²SCAN+rVV10": 5.94, "HSE06-D3(BJ)": 6.44}}, "the bound molecule": {"bonded_neighbours_Å": {"Ti28": "O38 1.81, O89 1.83, O155 2.01, O14 2.01, O112 2.06, O102 2.15", "O115": "H116 0.97, Ti100 1.97, Hf118 2.21", "Hf118": "O144 1.91, O133 1.92, O122 2.09, O155 2.15, O115 2.21, O102 2.26", "O155": "C153 1.45, Ti28 2.01, Hf118 2.15"}, "bader_charges_e": {"Ti28": 2.36, "O115": -1.25, "Hf118": 2.71, "O155": -1.21, "sum over the atoms from the gas": 0.2}, "gap_eV": {"r²SCAN+rVV10": 2.41, "HSE06-D3(BJ)": 3.6}, "dipole_e_Å": 1.04}}, "vibrations": {"method": "r²SCAN+rVV10, harmonic, with imaginary wavenumbers written as negative", "moving_atoms": "C12H30HfO6", "zero_point_energy_less_the_reactants_eV": 0.14, "wavenumbers_per_cm": [3753, 3357, 3121, 3112, 3109, 3106, 3105, 3103, 3102, 3101, 3099, 3098, 3097, 3095, 3093, 3091, 3086, 3065, 3057, 3025, 3023, 3020, 3019, 3019, 3014, 3010, 2995, 2994, 2984, 2945, 1510, 1507, 1500, 1498, 1489, 1487, 1484, 1481, 1481, 1477, 1476, 1475, 1471, 1468, 1468, 1465, 1396, 1395, 1393, 1386, 1383, 1380, 1379, 1378, 1375, 1368, 1367, 1362, 1359, 1357, 1355, 1352, 1192, 1190, 1187, 1181, 1177, 1155, 1153, 1152, 1148, 1143, 1135, 1123, 1043, 1031, 1005, 952, 939, 938, 935, 934, 933, 923, 921, 920, 917, 910, 860, 857, 852, 835, 830, 600, 563, 547, 544, 515, 487, 470, 459, 455, 449, 442, 435, 420, 416, 407, 395, 389, 384, 343, 340, 332, 327, 304, 283, 269, 267, 255, 247, 245, 232, 227, 213, 211, 197, 195, 177, 161, 139, 130, 121, 110, 102, 98, 91, 78, 77, 68, 57, 54, 49, 39, 34, 32, 26]}, "positions_Å": "O14 3.45 10.47 14.06; Ti28 2.70 9.92 15.85; O38 4.09 8.90 16.38; Ti49 2.49 13.15 16.07; O89 1.43 8.76 15.22; Ti100 -0.32 8.23 15.17; O102 1.26 11.52 15.69; O112 3.54 11.61 16.68; O115 -0.76 9.36 16.72; H116 -1.72 9.39 16.82; Hf118 0.13 11.17 17.61; C119 3.16 13.88 19.22; C120 1.71 13.42 19.12; C121 0.72 14.55 19.29; O122 1.48 12.74 17.87; H123 3.35 14.28 20.22; H124 3.38 14.66 18.50; H125 3.84 13.04 19.06; H126 1.53 12.67 19.90; H127 0.91 15.35 18.57; H128 0.79 14.97 20.30; H129 -0.30 14.19 19.15; C130 -3.50 11.27 16.21; C131 -2.60 12.49 16.29; C132 -3.22 13.59 17.13; O133 -1.36 12.13 16.84; H134 -3.09 10.51 15.53; H135 -4.49 11.54 15.85; H136 -3.62 10.82 17.21; H137 -2.42 12.87 15.28; H138 -2.54 14.45 17.18; H139 -3.41 13.23 18.14; H140 -4.16 13.93 16.69; C141 -1.37 12.10 21.30; C142 -1.18 10.76 20.61; C143 -2.50 10.09 20.28; O144 -0.44 10.94 19.43; H145 -1.94 12.77 20.66; H146 -0.40 12.56 21.51; H147 -1.90 11.97 22.25; H148 -0.60 10.10 21.27; H149 -3.10 10.75 19.64; H150 -2.34 9.15 19.75; H151 -3.07 9.89 21.19; C152 1.17 7.95 19.07; C153 2.24 8.97 18.73; C154 2.66 9.83 19.91; O155 1.79 9.81 17.64; H156 0.92 7.34 18.21; H157 0.26 8.45 19.42; H158 1.53 7.29 19.86; H159 3.12 8.43 18.36; H160 3.38 10.57 19.59; H161 3.11 9.20 20.68; H162 1.79 10.34 20.34"}, "reactions": [{"sort": "exchange of its OiPr with the face's O–H", "equation": "O–H* + Hf(OiPr)₄ → O–Hf(OiPr)₃* + iPrOH", "reacting_bonds": {"where_the_path's_search_began": "at an OH bonded to two Ti, with the proton of a neighbour, an OH bonded to one Ti", "bonds_to_form": ["H111–O133", "Hf118–O112"], "bonds_to_break": ["O81–H111"], "pairs_that_the_search_drew_together": ["H113–O81"], "bonds_free_to_break_or_stay": ["Hf118–O133", "O112–H113"]}, "outcome": "No barrier was found along this path. DFT followed it downhill to the reacted state. It starts 0.35 eV below the reactants apart, with the gas's nearest atom 2.6 Å from one of the surface's. The product has a lower form, which a learned potential found and DFT relaxed, and the way to it wasn't calculated.", "values": [{"quantity": "reaction energy with all the products on the surface, from the reactants apart", "eV": {"r²SCAN+rVV10": -2.45, "HSE06-D3(BJ)": -2.5, "optB88-vdW": -2.46, "rev-vdW-DF2": -2.04, "ωB97M-V": -2.47}, "agreement": "The slab's 5 methods with dispersion agree on the sign, and span 0.46 eV, or 19% of r²SCAN+rVV10's value."}, {"quantity": "reaction energy with the by-product in the gas, from the reactants apart", "eV": {"r²SCAN+rVV10": -1.44, "HSE06-D3(BJ)": -1.53, "optB88-vdW": -1.4, "rev-vdW-DF2": -1.09, "ωB97M-V": -1.49}, "agreement": "The slab's 5 methods with dispersion agree on the sign, and span 0.44 eV, or 31% of r²SCAN+rVV10's value."}, {"quantity": "the same, with the product in its settled form", "eV": {"r²SCAN+rVV10": -1.97, "HSE06-D3(BJ)": -2.04, "optB88-vdW": -1.94, "rev-vdW-DF2": -1.61, "ωB97M-V": -2.01}, "agreement": "The slab's 5 methods with dispersion agree on the sign, and span 0.43 eV, or 22% of r²SCAN+rVV10's value."}, {"quantity": "desorption energy of the by-product, which includes the surface's relaxation afterwards, with no barrier searched for", "eV": {"r²SCAN+rVV10": 1.01, "HSE06-D3(BJ)": 0.97, "optB88-vdW": 1.06, "rev-vdW-DF2": 0.95, "ωB97M-V": 0.98}, "agreement": "The slab's 5 methods with dispersion agree on the sign, and span 0.11 eV, or 11% of r²SCAN+rVV10's value."}], "states": [{"state": "the path's start", "is": "no minimum, but the point from which DFT's free relaxation began, as the potential's search placed it", "energy_eV": -0.35, "lengths_Å": {"H111–O133": 3.07, "Hf118–O112": 3.97, "O81–H111": 0.97, "H113–O81": 2.13, "Hf118–O133": 1.97, "O112–H113": 0.97}}, {"state": "the path's end", "is": "a minimum", "energy_eV": -2.45, "lengths_Å": {"H111–O133": 1.03, "Hf118–O112": 2.3, "O81–H111": 1.45, "H113–O81": 1.56, "Hf118–O133": 2.16, "O112–H113": 1.01}, "bonded_neighbours_Å": {"O81": "Ti73 1.69", "H111": "O133 1.03", "O112": "H113 1.01, Ti49 2.03, Ti28 2.21, Hf118 2.30", "H113": "O112 1.01", "Hf118": "O122 1.90, O144 1.93, O155 2.05, O133 2.16, O38 2.28, O112 2.30", "O133": "H111 1.03, C131 1.45, Hf118 2.16"}, "bader_charges_e": {"O81": -1.07, "H111": 0.65, "O112": -1.31, "H113": 0.63, "Hf118": 2.69, "O133": -1.23}, "gap_eV": {"r²SCAN+rVV10": 2.57, "HSE06-D3(BJ)": 3.78}, "dipole_e_Å": 0.99, "other_bonds_since_the_reactants": "Ti28–O155 and O38–Hf118 formed"}, {"state": "the surface after the step", "is": "a minimum", "lengths_Å": {"Hf118–O112": 2.23, "H113–O81": 1.73, "O112–H113": 0.99}, "bonded_neighbours_Å": {"O81": "Ti73 1.72, Hf118 2.26", "O112": "H113 0.99, Ti49 2.04, Ti28 2.24, Hf118 2.23", "H113": "O112 0.99, Hf118 2.29", "Hf118": "O144 1.91, O155 1.91, O122 2.02, O112 2.23, O38 2.25, O81 2.26, H113 2.29"}, "bader_charges_e": {"O81": -1.12, "O112": -1.3, "H113": 0.61, "Hf118": 2.68}, "gap_eV": {"r²SCAN+rVV10": 2.29, "HSE06-D3(BJ)": 3.49}, "band_edges_from_the_vacuum_eV": {"r²SCAN+rVV10": {"highest_filled": -6.41, "lowest_empty": -4.12}, "HSE06-D3(BJ)": {"highest_filled": -7.19, "lowest_empty": -3.69}}, "dipole_e_Å": 0.71, "other_bonds_since_the_reactants": "O38–Hf118, Ti67–O122, O81–Hf118 and H113–Hf118 formed"}, {"state": "the leaving gas", "is": "a molecule of C₃H₈O", "lengths_Å": {"H111–O133": 0.96}, "bonded_neighbours_Å": {"H111": "O133 0.96", "O133": "H111 0.96, C131 1.43"}, "bader_charges_e": {"H111": 0.55, "O133": -1.11}, "homo_lumo_gap_eV": {"r²SCAN+rVV10": 6.3, "HSE06-D3(BJ)": 6.89}}, {"state": "the settled product", "bonded_neighbours_Å": {"O81": "H113 0.97, Ti73 1.87, Hf118 2.35", "O112": "Ti49 1.91, Ti28 2.00, Hf118 2.08", "H113": "O81 0.97", "Hf118": "O155 1.91, O144 1.92, O122 2.08, O112 2.08, O38 2.23, O81 2.35"}, "bader_charges_e": {"O81": -1.21, "O112": -1.25, "H113": 0.61, "Hf118": 2.69}, "gap_eV": {"r²SCAN+rVV10": 2.3, "HSE06-D3(BJ)": 3.49}, "dipole_e_Å": 0.66}], "positions_Å": {"the surface after the step": "Ti28 2.67 10.00 15.57; O38 3.95 9.03 16.54; Ti49 2.53 13.18 15.80; Ti67 5.19 7.60 16.34; Ti73 5.48 10.76 13.96; O81 5.69 10.95 15.65; O112 3.56 11.69 16.72; H113 4.36 11.92 16.18; Hf118 5.11 10.49 17.80; C119 8.55 9.01 17.99; C120 7.33 8.26 18.49; C121 7.13 8.39 19.99; O122 6.14 8.75 17.84; H123 9.44 8.62 18.49; H124 8.46 10.07 18.23; H125 8.66 8.89 16.91; H126 7.41 7.20 18.22; H127 7.03 9.44 20.27; H128 7.99 7.97 20.52; H129 6.24 7.85 20.30; C141 8.13 12.89 19.53; C142 7.18 12.98 18.36; C143 7.90 13.08 17.02; O144 6.31 11.86 18.36; H145 8.78 12.02 19.43; H146 7.58 12.81 20.47; H147 8.76 13.78 19.58; H148 6.54 13.87 18.48; H149 8.53 12.20 16.86; H150 7.18 13.13 16.20; H151 8.53 13.97 16.99; C152 3.11 8.59 20.75; C153 2.78 9.86 19.98; C154 1.64 9.64 19.00; O155 3.94 10.29 19.29; H156 3.94 8.77 21.44; H157 3.40 7.80 20.06; H158 2.25 8.25 21.33; H159 2.51 10.65 20.69; H160 1.44 10.55 18.43; H161 0.72 9.38 19.52; H162 1.88 8.83 18.31"}, "notes_on_the_results": {"doubts": ["A neighbouring proton served, and at the path's end its group hasn't got the reacting group's own in return."]}}, {"sort": "scission of its Hf–OiPr bond", "equation": "Hf(OiPr)₄ → Hf(OiPr)₃* + OiPr*", "reacting_bonds": {"where_the_path's_search_began": "with the molecule's Hf brought to an O atom bonded to two Ti, and its O to a Ti atom bonded to five O, across the bond between those", "bonds_to_form": ["Hf118–O71", "O155–Ti100"], "bonds_to_break": ["Hf118–O155"], "bonds_free_to_break_or_stay": ["O71–Ti100"]}, "outcome": "One saddle was found on the path.", "doubts": ["Some of these results are doubtful; see the notes after them."], "values": [{"quantity": "barrier, from the bound molecule to the highest saddle", "eV": {"r²SCAN+rVV10": 0.85, "HSE06-D3(BJ)": 0.62, "optB88-vdW": 0.73, "rev-vdW-DF2": 0.72, "ωB97M-V": 0.87}, "agreement": "The slab's 5 methods with dispersion span 0.25 eV, or 29% of r²SCAN+rVV10's value."}, {"quantity": "energy of the highest saddle, from the reactants apart", "eV": {"r²SCAN+rVV10": -2.18, "HSE06-D3(BJ)": -2.37, "optB88-vdW": -2.28, "rev-vdW-DF2": -1.74, "ωB97M-V": -2.23}, "agreement": "The slab's 5 methods with dispersion agree on the sign, and span 0.63 eV, or 29% of r²SCAN+rVV10's value."}, {"quantity": "reaction energy with all the products on the surface, from the reactants apart", "eV": {"r²SCAN+rVV10": -2.34, "HSE06-D3(BJ)": -2.56, "optB88-vdW": -2.49, "rev-vdW-DF2": -1.91, "ωB97M-V": -2.41}, "agreement": "The slab's 5 methods with dispersion agree on the sign, and span 0.65 eV, or 28% of r²SCAN+rVV10's value."}], "states": [{"state": "the saddle", "is": "a saddle", "energy_eV": -2.18, "lengths_Å": {"Hf118–O71": 2.17, "O155–Ti100": 1.8, "Hf118–O155": 2.91, "O71–Ti100": 2.18}, "angles_deg": {"O155–Hf118–O71": 58, "Ti100–O71–Hf118": 93, "Hf118–O155–Ti100": 81, "O71–Ti100–O155": 79}, "imaginary_wavenumber_per_cm": 29, "bonded_neighbours_Å": {"O71": "Ti43 1.76, Ti100 2.18, Hf118 2.17", "Ti100": "O155 1.80, O89 1.83, O115 1.92, O11 2.00, O50 2.11, O71 2.18", "Hf118": "O133 1.91, O144 1.92, O122 1.94, O71 2.17, O115 2.26", "O155": "C153 1.42, Ti100 1.80"}, "bader_charges_e": {"O71": -1.2, "Ti100": 2.35, "Hf118": 2.67, "O155": -1.14, "sum over the atoms from the gas": 0.27}, "gap_eV": {"r²SCAN+rVV10": 1.95, "HSE06-D3(BJ)": 3.14}, "dipole_e_Å": 0.53, "other_bonds_since_the_reactants": "O115–Hf118 formed"}, {"state": "the path's end", "is": "a minimum", "energy_eV": -2.34, "lengths_Å": {"Hf118–O71": 2.15, "O155–Ti100": 1.77, "Hf118–O155": 3.67, "O71–Ti100": 2.15}, "bonded_neighbours_Å": {"O71": "Ti43 1.79, Ti100 2.15, Hf118 2.15", "Ti100": "O155 1.77, O89 1.84, O115 1.94, O11 2.05, O50 2.09, O71 2.15", "Hf118": "O144 1.92, O133 1.92, O122 1.93, O71 2.15, O115 2.22", "O155": "C153 1.42, Ti100 1.77"}, "bader_charges_e": {"O71": -1.22, "Ti100": 2.36, "Hf118": 2.66, "O155": -1.11, "sum over the atoms from the gas": 0.3}, "gap_eV": {"r²SCAN+rVV10": 2.01, "HSE06-D3(BJ)": 3.22}, "dipole_e_Å": 0.62, "other_bonds_since_the_reactants": "O115–Hf118 formed"}], "notes_on_the_results": {"doubts": ["Another proposed path, which might be lower, came to nothing in DFT. The path has a hump, at which no saddle was found."]}}], "rates": {"about": "Rates are by transition-state theory, from each named method's energies on r²SCAN+rVV10's structures, with a value for each temperature. The spread is the range of the methods' logarithms. rev-vdW-DF2 and optB88-vdW are close kin, so their agreement shows little. Gases are ideal, with their translation, rigid rotation, symmetry number and spin. Calculated vibrations are r²SCAN+rVV10's harmonic ones, of the whole molecule and of the surface's light atoms that it engages. A small imaginary one counts as real, and any under 50 cm⁻¹ is raised to that. Every site is taken to cover 0.2 nm², to match the calculated one, to ignore its neighbours and to trap each molecule that strikes it while it's empty. Desorption follows from that by detailed balance. “At once” marks a constant over kT/h, about 10¹³ s⁻¹, where this theory fails and no spread is given. A reaction's rate is how fast an unreacted site is converted for good, if that were its only reaction. A product can fall back until its by-product leaves, or until a further step uses it up, which is assumed to take a second. Only the time that a site spends unreacted is counted, so a rate can exceed that step's. The rate includes the wait for a molecule, so it can't exceed the collisions, and methods that all reach that limit may still differ on the barrier. Tunnelling, other conformers and a weakly bound molecule's free gliding are left out, so the spread isn't the whole error. These are single steps on an ideal face, and not rates of growth.", "celsius": [150, 250, 350, 450], "gas_pressure_Pa": 10, "log10_collisions_with_a_site_per_second": [4.1, 4.1, 4.0, 4.0], "the_whole_molecule": {"vibrations": "calculated", "entropy_of_adsorption_J_per_mol_K_at_250_C_and_1_bar": -299, "desorption": {"log10_prefactor_per_second_at_250_C": 23.5, "arrhenius_activation_energy_eV_at_250_C": {"r²SCAN+rVV10": 2.9, "rev-vdW-DF2": 2.33, "optB88-vdW": 2.89, "HSE06-D3(BJ)": 2.86, "ωB97M-V": 2.97}, "log10_rate_constant_per_second": {"r²SCAN+rVV10": [-11.1, -4.5, 0.0, 3.2], "rev-vdW-DF2": [-4.3, 1.0, 4.6, 7.2], "optB88-vdW": [-10.9, -4.3, 0.1, 3.3], "HSE06-D3(BJ)": [-10.6, -4.1, 0.3, 3.5], "ωB97M-V": [-11.9, -5.1, -0.5, 2.7], "spread": [7.6, 6.1, 5.1, 4.5]}}, "log10_share_of_sites_taken_if_it_did_not_react": {"r²SCAN+rVV10": [0.0, 0.0, 0.0, -0.1], "rev-vdW-DF2": [0.0, 0.0, -0.7, -3.2], "optB88-vdW": [0.0, 0.0, 0.0, -0.1], "HSE06-D3(BJ)": [0.0, 0.0, 0.0, -0.1], "ωB97M-V": [0.0, 0.0, 0.0, 0.0], "spread": [0.0, 0.0, 0.7, 3.2]}}, "reactions": [{"equation": "O–H* + Hf(OiPr)₄ → O–Hf(OiPr)₃* + iPrOH", "note": "No barrier was found on the path to its product.", "vibrations": "calculated", "desorption_of_its_by_product": {"log10_prefactor_per_second_at_250_C": 17.9, "arrhenius_activation_energy_eV_at_250_C": {"r²SCAN+rVV10": 0.95, "rev-vdW-DF2": 0.88, "optB88-vdW": 0.99, "HSE06-D3(BJ)": 0.9, "ωB97M-V": 0.91}, "log10_rate_constant_per_second": {"r²SCAN+rVV10": [6.6, 8.7, 10.2, 11.2], "rev-vdW-DF2": [7.3, 9.4, 10.7, 11.7], "optB88-vdW": [6.0, 8.3, 9.8, 10.9], "HSE06-D3(BJ)": [7.1, 9.2, 10.6, 11.5], "ωB97M-V": [7.0, 9.1, 10.5, 11.5], "spread": [1.3, 1.1, 0.9, 0.8]}}, "log10_chance_that_a_colliding_molecule_reacts_before_it_leaves": {"r²SCAN+rVV10": [0.0, 0.0, 0.0, 0.0], "rev-vdW-DF2": [0.0, 0.0, 0.0, 0.0], "optB88-vdW": [0.0, 0.0, 0.0, 0.0], "HSE06-D3(BJ)": [0.0, 0.0, 0.0, 0.0], "ωB97M-V": [0.0, 0.0, 0.0, 0.0], "spread": [0.0, 0.0, 0.0, 0.0]}, "log10_rate_per_site_per_second_if_it_were_the_only_reaction": {"r²SCAN+rVV10": [1.3, 4.0, 4.0, 4.0], "rev-vdW-DF2": [3.7, 4.1, 4.0, 4.0], "optB88-vdW": [1.1, 3.9, 4.0, 4.0], "HSE06-D3(BJ)": [3.0, 4.0, 4.0, 4.0], "ωB97M-V": [1.2, 4.0, 4.0, 4.0], "spread": [2.6, 0.2, 0.0, 0.0]}}, {"equation": "Hf(OiPr)₄ → Hf(OiPr)₃* + OiPr*", "note": "By r²SCAN+rVV10 at 150 °C its product mostly falls back, so its rate rests on the assumed further step, and would be higher if that is quicker.", "vibrations": "calculated", "over_its_transition_state_from_the_bound_molecule": {"log10_prefactor_per_second_at_250_C": 14.1, "log10_rate_constant_per_second": {"r²SCAN+rVV10": [4.1, 6.0, 7.3, 8.2], "rev-vdW-DF2": [5.7, 7.3, 8.4, 9.2], "optB88-vdW": [5.5, 7.2, 8.3, 9.1], "HSE06-D3(BJ)": [6.9, 8.2, 9.2, 9.9], "ωB97M-V": [3.9, 5.9, 7.2, 8.1], "spread": [3.0, 2.3, 2.0, 1.8]}}, "log10_rate_per_site_per_second_if_it_were_the_only_reaction": {"r²SCAN+rVV10": [-6.4, -4.9, -3.8, -3.1], "rev-vdW-DF2": [-4.7, -3.5, -3.3, -5.2], "optB88-vdW": [-4.3, -3.2, -2.4, -1.9], "HSE06-D3(BJ)": [-3.2, -2.3, -1.6, -1.3], "ωB97M-V": [-6.2, -4.7, -3.7, -3.0], "spread": [3.2, 2.6, 2.2, 3.9]}}]}, "notes_on_the_results": {"doubts": ["This is one patch of 1.5 nm² of one glass, whose sites differ from each other and from other patches'. It has a hollow about 5 Å deep. In r²SCAN+rVV10 its three water molecules gain 1.35, 1.05 and 0.44 eV in turn, so the last is too weakly bound to stay even in moist air, and the second would probably desorb in a hot, dry reactor."]}, "run_times": ["placing of the adsorbate's starts, by geometry alone: 10 s on 4 vCPUs (Intel Xeon).", "relaxations with a learned potential, and not DFT, 2 runs (162 atoms): 3 to 68 s each on one shared H100.", "anneals by molecular dynamics, and relaxations with a learned potential, and not DFT, 4 runs (150 to 162 atoms): 39 to 62 s each on one shared H100.", "search for poses with the learned potential PET-MAD-S 1.6.0 and D3 (162 atoms): 2,011 s on 16 vCPUs (AMD EPYC).", "r²SCAN+rVV10 relaxation, with the learned potential PET-MAD choosing the steps, 17 runs (117 to 162 atoms): 66 to 1,152 s each on 16 vCPUs (AMD EPYC, Intel Xeon).", "r²SCAN+rVV10 single point, with a search for lower electronic states, 19 runs (117 to 162 atoms): 96 to 779 s each on 16 vCPUs (AMD EPYC, Intel Xeon).", "r²SCAN+rVV10 relaxation of a molecule in the DFT code, with the learned potential PET-MAD choosing the steps (45 atoms): 133 s on 16 vCPUs (AMD EPYC).", "r²SCAN+rVV10 single point of a molecule in the DFT code, with a search for lower electronic states (45 atoms): 87 s on 16 vCPUs (AMD EPYC).", "search for the step's paths with the learned potential PET-MAD and D3(BJ), 2 runs (162 atoms): 7,298 to 8,202 s each on 32 vCPUs (AMD EPYC).", "first guesses at the step's saddles with the learned potential PET-MAD and D3(BJ), 2 runs (162 atoms): 588 to 621 s each on 16 vCPUs (AMD EPYC).", "searches for saddles and their ends with a learned potential, and not DFT, 6 runs (162 atoms): 16 to 507 s each on one shared H100.", "turning groups about their bonds, with no energies, 2 runs: 3 s each on 4 vCPUs (AMD EPYC).", "checks of the proposed structures with the learned potential PET-MAD and D3(BJ), 2 runs (162 atoms): 612 to 733 s each on 8 vCPUs (AMD EPYC).", "r²SCAN+rVV10 search for saddles and their ends in the DFT code, with the learned potential PET-MAD choosing the steps, 3 runs (162 atoms): 711 to 9,653 s each on 32 vCPUs (AMD EPYC, Intel Xeon).", "r²SCAN+rVV10 relaxation of a molecule in the DFT code, with the learned potential PET-MAD choosing the steps, 2 runs (12 atoms): 52 to 57 s each on 8 vCPUs (Intel Xeon).", "r²SCAN+rVV10 single point of a molecule in the DFT code, with a search for lower electronic states, 2 runs (12 atoms): 66 to 86 s each on 8 vCPUs (Intel Xeon).", "rev-vdW-DF2 single point, with a search for lower electronic states, 4 runs (117 to 162 atoms): 49 to 193 s each on 16 vCPUs (AMD EPYC, Intel Xeon).", "optB88-vdW single point, with a search for lower electronic states, 4 runs (117 to 162 atoms): 92 to 179 s each on 16 vCPUs (Intel Xeon).", "HSE06-D3(BJ) single point, with a search for lower electronic states, 3 runs (150 to 162 atoms): 527 to 1,449 s each on 16 vCPUs (AMD EPYC, Intel Xeon).", "ωB97M-V single point, with a search for lower electronic states (150 atoms): 3,648 s on 16 vCPUs (Intel Xeon).", "rev-vdW-DF2 single point of a molecule in the DFT code, with a search for lower electronic states (45 atoms): 51 s on 16 vCPUs (AMD EPYC).", "optB88-vdW single point of a molecule in the DFT code, with a search for lower electronic states (45 atoms): 54 s on 16 vCPUs (AMD EPYC).", "HSE06-D3(BJ) single point of a molecule in the DFT code, with a search for lower electronic states (45 atoms): 15 s on one H200.", "ωB97M-V single point of a molecule in the DFT code, with a search for lower electronic states (45 atoms): 24 s on one H200.", "rev-vdW-DF2 single point of a molecule in the DFT code, with a search for lower electronic states, 2 runs (12 atoms): 52 to 55 s each on 8 vCPUs (Intel Xeon).", "optB88-vdW single point of a molecule in the DFT code, with a search for lower electronic states, 2 runs (12 atoms): 52 to 57 s each on 8 vCPUs (Intel Xeon).", "HSE06-D3(BJ) single point of a molecule in the DFT code, with a search for lower electronic states, 2 runs (12 atoms): 65 to 69 s each on 8 vCPUs (Intel Xeon).", "ωB97M-V single point of a molecule in the DFT code, with a search for lower electronic states, 2 runs (12 atoms): 147 to 201 s each on 8 vCPUs (Intel Xeon).", "HSE06-D3(BJ) single point, with a search for lower electronic states (117 atoms): 17 s on one H200.", "ωB97M-V single point, with a search for lower electronic states (117 atoms): 44 s on one H200.", "rev-vdW-DF2 single points on 2 structures in the DFT code, with a search for lower electronic states (162 atoms): 360 s on 16 vCPUs (Intel Xeon).", "optB88-vdW single points on 2 structures in the DFT code, with a search for lower electronic states (162 atoms): 373 s on 16 vCPUs (Intel Xeon).", "HSE06-D3(BJ) single points on 2 structures in the DFT code, with a search for lower electronic states (162 atoms): 2,108 s on 16 vCPUs (Intel Xeon).", "a run of the DFT code that needed more memory, 5 runs (150 to 162 atoms): 760 to 5,402 s each on 16 vCPUs (AMD EPYC, Intel Xeon).", "ωB97M-V single points on 2 structures in the DFT code, with a search for lower electronic states (162 atoms): 2,147 s on 32 vCPUs (AMD EPYC).", "rev-vdW-DF2 single points on 3 structures in the DFT code, with a search for lower electronic states (162 atoms): 295 s on 16 vCPUs (AMD EPYC).", "optB88-vdW single points on 3 structures in the DFT code, with a search for lower electronic states (162 atoms): 368 s on 16 vCPUs (Intel Xeon).", "HSE06-D3(BJ) single points on 3 structures in the DFT code, with a search for lower electronic states (162 atoms): 2,335 s on 16 vCPUs (Intel Xeon).", "ωB97M-V single points on 3 structures in the DFT code, with a search for lower electronic states (162 atoms): 11,828 s on 32 vCPUs (Intel Xeon).", "ωB97M-V single point, with a search for lower electronic states, 2 runs (150 to 162 atoms): 2,133 to 2,882 s each on 32 vCPUs (Intel Xeon).", "rev-vdW-DF2 single points on 4 structures in the DFT code, with a search for lower electronic states (162 atoms): 369 s on 16 vCPUs (AMD EPYC).", "optB88-vdW single points on 4 structures in the DFT code, with a search for lower electronic states (162 atoms): 280 s on 16 vCPUs (AMD EPYC).", "HSE06-D3(BJ) single points on 4 structures in the DFT code, with a search for lower electronic states (162 atoms): 4,734 s on 16 vCPUs (Intel Xeon).", "ωB97M-V single points on 4 structures in the DFT code, with a search for lower electronic states (162 atoms): 5,213 s on 32 vCPUs (Intel Xeon).", "r²SCAN+rVV10 force constants by finite differences in the DFT code, 35 runs (45 to 162 atoms): 289 to 3,189 s each on 16 vCPUs (AMD EPYC, Intel Xeon).", "r²SCAN+rVV10 force constants by finite differences in the DFT code, 2 runs (117 atoms): 311 to 624 s each on 32 vCPUs (AMD EPYC, Intel Xeon).", "r²SCAN+rVV10 force constants by finite differences in the DFT code (12 atoms): 257 s on 8 vCPUs (AMD EPYC)."]}